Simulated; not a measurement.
{"formula": "BaBr2", "space_group": "Pnma", "property": "the gap in a hybrid made for molecules, with unscreened exchange at long range", "method": {"name": "a long-range corrected hybrid, starting from the crystal as relaxed in r²SCAN+rVV10", "program": "dft", "settings": {"hybrid": "LC-wPBE"}, "run_in": "LC-ωPBE", "as_run": ["The DFT code calculated the crystal as relaxed in r²SCAN+rVV10, with no atom moved, in LC-ωPBE, which has no exact exchange at short range and 100% at long range, on PBE."], "in_general": "CAM-B3LYP (Yanai et al., 2004) and LC-ωPBE (Vydrov and Scuseria, 2006) lack a crystal's screening. Spin–orbit coupling and zero-point motion are left out. Allowing for those, in our tests CAM-B3LYP's gaps were 1 to 3 eV too wide in semiconductors and main-group oxides, and LC-ωPBE's 4 to 5, reaching 5 and 7 with partly filled d shells. CAM-B3LYP was within about 1 eV in alkali halides and alkaline-earth fluorides. The DFT code gives the levels and the moments. Our own scripts find the band edges, taking levels between the k-mesh's points from a like hybrid of shorter range."}, "notes": ["The DFT code calculated the crystal as relaxed in r²SCAN+rVV10, with no atom moved, in LC-ωPBE, which has no exact exchange at short range and 100% at long range, on PBE."], "structure": {"cell": {"a": 8.232, "b": 4.932, "c": 9.921}, "sites": [["Ba", "4c", 0.2487, 0.25, 0.1199], ["Br", "4c", 0.0292, 0.25, 0.8294], ["Br", "4c", 0.1438, 0.25, 0.4312]], "relaxed_in": "r²SCAN+rVV10", "starting_structure": "a measured one from the Crystallography Open Database"}, "values": {"band_gap_by_LC-ωPBE_in_eV": 10.42}, "notes_on_the_results": {"notes": ["Band gap (LC-ωPBE): 10.42 eV, direct, at Γ. r²SCAN+rVV10's own gap is 4.66 eV, and direct."]}, "run_times": {"this_calculation": ["LC-ωPBE single point (12 atoms, 16 k-points): 32 s on 16 vCPUs (AMD EPYC).", "The DFT code, double-range-separated hybrid single point with band energies (12 atoms, 16 k-points, bands at 5 k-points): 2.4 min on 16 vCPUs (AMD EPYC).", "Together these used 47 vCPU-minutes."]}}